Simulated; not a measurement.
{"formula": "SrIr4Sn6", "space_group": "I-42m", "property": "relaxed structure and formation energy", "method": {"name": "r²SCAN", "program": "our DFT code", "known_error": "On alloys and other crystals with few anions or none in our tests, it missed measured formation enthalpies by 0.05 eV per atom and volumes by 1.5% on average. Its competing phases and elements may have used any of our builds. Put on one zero, their energies agreed within 0.13 meV per atom in nine of ten, but about one magnetic run in fifty ended in another state."}, "notes": ["A learned potential took the relaxation's first steps, and DFT finished it. No distortion of lower symmetry was looked for, except any that an order of spins or orbitals brings, so the crystal may be unstable against one.", "The values with spin–orbit coupling rest on a further run, with no atom moved. All the others leave it out. In our tests on six compounds, our DFT code and VASP differed by 0.01 eV per atom on average in the coupling's effect on the formation energy.", "The hull is built from a list of measured and predicted phases of these elements, in the same method. Most of those were relaxed by a learned potential and then loosely by DFT, which in a few left the potential's cell as it was.", "In our tests the cohesive energies of 22 transition metals missed by 0.4 eV per atom on average, and a compound carries its elements' errors in proportion.", "The states at the Fermi level are averaged over about 0.1 eV.", "A label such as Sn1 counts that element's sites, in the structure's order.", "The formation energy is relative to fcc Sr (ferromagnetic in r²SCAN, unlike the real metal; the moments lower that metal by about 8 meV per Sr atom), fcc Ir and grey Sn.", "Our list of phases has no other structure of this formula, so none was compared.", "r²SCAN puts grey tin, the reference for Sn, about 0.1 eV per atom too far below white tin, the metal (against the real difference in Mehl et al., arXiv:2010.07168). So a metal's formation energy can be about 0.1 eV too high for each Sn atom, as our fit to measured intermetallics also finds, with a wide scatter. That changes its energy above the hull only where elemental Sn is a competing phase."], "values": {"formation_energy_eV_per_atom": -0.45, "energy_above_hull_meV_per_atom": 0, "cohesive_energy_eV_per_atom": 4.98, "band_gap_eV": 0.0, "states_at_fermi_level_per_eV_per_atom": 0.19, "unenhanced_sommerfeld_coefficient_mJ_per_K2_per_mol_of_atoms": 0.46, "density_g_per_cm3": 10.84, "volume_Å3_per_atom": 21.84, "magnetic_order": "none", "formation_energy_with_spin_orbit_eV_per_atom": -0.431, "band_gap_with_spin_orbit_eV": 0.0, "states_at_fermi_level_with_spin_orbit_per_eV_per_atom": 0.18, "dimensions_of_bonding": 3, "is_polar": false, "nearest_neighbours_Å": {"Ir–Sn": 2.6, "Sr–Ir": 3.29}, "neighbours": {"Sr": "4 Ir at 3.29 Å and 12 Sn (4 at 3.36, 4 at 3.52 and 4 at 3.82 Å)", "Ir": "6 Sn (1 at 2.60, 2 at 2.70 and 3 at 2.72 Å), 2 Ir at 2.97 Å and 1 Sr at 3.29 Å", "Sn1": "4 Ir at 2.70 Å, 4 Sn at 3.26 Å and 2 Sr at 3.52 Å", "Sn2": "4 Ir (1 at 2.60 and 3 at 2.72 Å), 3 Sn (2 at 3.26 and 1 at 3.38 Å) and 2 Sr at 3.36 and 3.82 Å"}, "lowest_mixture_of_other_formulas": [{"formula": "SrIr2Sn4", "space_group": "Pnma", "share_of_atoms": 0.636, "formation_energy_eV_per_atom": -0.496, "structure_is_from": "Alexandria"}, {"formula": "IrSn", "space_group": "P6_3/mmc", "share_of_atoms": 0.364, "formation_energy_eV_per_atom": -0.253, "structure_is_from": "the Materials Project"}], "energy_above_that_mixture_meV_per_atom": -42}, "structure": {"cell": {"a": 7.044, "c": 9.684}, "sites": [["Sr", "2a", 0, 0, 0], ["Ir", "8i", 0.1793, 0.1793, 0.419], ["Sn", "4c", 0, 0.5, 0], ["Sn", "8i", 0.1694, 0.1694, 0.7002]], "relaxed_in": "r²SCAN", "before_relaxation": {"source": "a calculated one, made by putting other elements into a structure from the Materials Project or the Crystallography Open Database and relaxing it with the learned potential PET-OMat", "space_group": "I-42m", "cell": {"a": 7.101, "c": 9.763}, "sites": [["Sr", "2a", 0, 0, 0], ["Ir", "8i", 0.1797, 0.1797, 0.4215], ["Sn", "4c", 0, 0.5, 0], ["Sn", "8i", 0.1698, 0.1698, 0.7023]]}}, "notes_on_the_results": {"notes": ["The relaxed crystal is itself among the listed phases, one from OQMD.", "No lower state came from starting with parallel spins."]}, "run_times": {"relaxation_and_ground_state": ["Our DFT code, r²SCAN single point, 5 runs (11 atoms): from 12 s (5×5×5 k-mesh, light settings) to 29 s (7×7×7 k-mesh) on 4 vCPUs (AMD EPYC), summing to 1.8 min.", "Our DFT code, r²SCAN relaxation (11 atoms, 192 k-points, 6 steps): 15 s on 16 vCPUs (AMD EPYC).", "Our DFT code, r²SCAN single point with band energies (11 atoms, 192 k-points, bands at 106 k-points): 16 s on 16 vCPUs (AMD EPYC).", "Our DFT code, r²SCAN single point with density of states (11 atoms, 75 k-points, 600-point k-mesh for the density of states): 25 s on 4 vCPUs (AMD EPYC).", "Our DFT code, r²SCAN+SOC single point with density of states (11 atoms, 75 k-points, 600-point k-mesh for the density of states): 31 s on 16 vCPUs (AMD EPYC).", "Together these used 25 vCPU-minutes."]}}